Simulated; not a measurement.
{"formula": "LaY7O12", "space_group": "C2/c", "property": "point defect", "of": {"defect": "Mg on La's site"}, "method": {"name": "r²SCAN supercell at one k-point, searched from several starting structures in PBEsol, corrected for its size, and set against HSE06's band edges", "program": "VASP 6.6.1, with our DFT code for the band edges and the permittivity, and pydefect 0.10.1 for the correction", "known_error": "Twenty-four acceptors' levels were 0.26 eV from measured ones on average, and mostly too deep, and localised holes were up to 0.8 eV too deep; formation energies were 0.5 eV off for Schottky and Frenkel pairs, nearly all in halides, and a like calculation of neutral oxygen vacancies was 0.8 eV off."}, "notes": ["Charges from +1 to −1 were calculated, in a supercell of 80 atoms whose images lie 10.7 Å apart. There, at one mean-value k-point, away from Γ, VASP relaxed seven defect structures with PBEsol, and then, with r²SCAN, the best at each charge that the defect held. A relaxation stops, often at its first step in the second functional, once it is predicted to gain under 4 meV more in the first or 8 meV in the second, and that gain is counted. One that runs out of steps may have up to 50 meV left. The size correction (after Kumagai and Oba) uses a static permittivity of 13.7 to 13.8 by axis.", "The remaining notes are on the crystal's structure and ground state.", "The gap in r²SCAN is typically 20 to 30% too narrow, by our tests."], "caution": "Some of these results are doubtful; see the notes after them.", "structure": {"cell": {"a": 15.083, "b": 10.706, "c": 10.697, "beta": 134.75}, "sites": [["La", "4a", 0, 0, 0], ["Y", "4b", 0, 0.5, 0], ["Y", "4e", 0, 0.2235, 0.25], ["Y", "4e", 0, 0.7151, 0.25], ["Y", "8f", 0.2194, 0.2513, 0.721], ["Y", "8f", 0.2463, 0.4982, 0.5269], ["O", "8f", 0.0967, 0.3718, 0.4577], ["O", "8f", 0.1067, 0.1333, 0.7555], ["O", "8f", 0.1278, 0.3584, 0.0296], ["O", "8f", 0.1333, 0.1453, 0.2381], ["O", "8f", 0.1407, 0.404, 0.7699], ["O", "8f", 0.1463, 0.107, 0.5146]], "relaxed_in": "r²SCAN", "starting_structure": "an ordered model of a disordered alloy, made by putting other elements into a structure from the Materials Project or the Crystallography Open Database and relaxing it with the learned potential PET-OMat"}, "values": {"host_band_gap_eV": 5.57, "stable_charges": [1, 0, -1], "transition_levels": [{"charges": "+1/0", "above_valence_band_eV": null, "below_conduction_band_eV": null}, {"charges": "0/-1", "above_valence_band_eV": 1.09, "below_conduction_band_eV": 4.48, "kind": "hole localised at the defect"}], "formation_energy_with_fermi_level_at_valence_band_top_eV": {"+1": 1.74, "0": 2.24, "-1": 3.33}, "formation_energy_with_fermi_level_in_mid_gap_eV": 0.54, "growth_for_these_energies": {"favours_the_defect": "most", "chemical_potentials_from_elements_at_0_K_eV": {"Mg": -4.85, "La": -7.56}, "in_equilibrium_with": ["the phases into which the crystal would decompose, in its place", "O₂ gas at 1000 K and 1 bar", "solid Y₂O₃ from the Materials Project", "solid MgO from the Materials Project"]}, "unpaired_electrons": {"+1": 0, "0": 1, "-1": 0}, "capture_of_a_carrier": {"charge_before": 0, "captures": "electron", "zero_phonon_line_eV": 4.48, "relaxation_energy_eV": 1.16, "mean_phonon_energy_meV": 48, "huang_rhys_factor": 24.2, "classical_barrier_to_nonradiative_capture_eV": 2.37, "emission_peak_if_radiative_eV": 3.32, "emission_width_at_300_K_eV": 0.65}}, "ground_state": {"method": "r²SCAN", "program": "our DFT code", "energy_above_hull_meV_per_atom": 13, "magnetic_order": "none"}, "notes_on_the_results": {"notes": ["Aligned by the mean electrostatic potential, HSE06's valence-band top lies 0.72 eV below r²SCAN's, and its conduction-band bottom 0.23 eV above r²SCAN's, whose gap is 4.61 eV with the supercell's settings. Unless it is said below, a deep level stays put while those edges move, so its depth changes by that edge's shift.", "The level (+1/0) isn't settled, since if the localised hole comes out too deep, it comes out too near the valence band. The crossing (+1/−1) doesn't depend on that, and lies 0.79 eV above the valence-band top. At the level (0/−1) the hole is localised on a single O (one with 1 Mg and 3 Y neighbours). Its energy is taken from the orbital that it empties, in the distorted cell with that orbital filled, since r²SCAN would spread it out, and moves with the valence-band top from r²SCAN to HSE06.", "At a charge of −1, it has 6 O at 2.22 to 2.31 Å, where La had 6 O at 2.39 to 2.43 Å. At a charge of +1, it has 6 O at 2.02 to 2.40 Å, where La had 6 O at 2.39 to 2.43 Å, and lies 0.3 Å off the site, and 2 O atoms have moved 0.8 Å towards the defect's site. At a charge of 0 the defect has the localised hole. 67% of its orbital is on one O, with 15% in all on two more O nearby. The first O's 3 bonds to Y, of 2.23 to 2.30 Å, lengthen by 0.08 Å, and its bond to Mg, of 2.31 Å, lengthens by 0.40 Å. The O moves 0.20 Å relative to those neighbours.", "These energies put the crystal 13 meV per atom above its competing phases of other formulas, which is within the functional's error, so it is taken as level with them, which narrows the chemical potentials' range or fixes them.", "At a charge of 0 the defect can capture an electron from the conduction-band bottom, which frees 4.48 eV. The atoms then move, by 2.7 amu^½ Å in mass-weighted distance, and give 1.16 eV to phonons, so the emission peaks at 3.32 eV. Of that relaxation, 0.34 eV is the correction for the cell's size, mostly for the ions' polarisation beyond it. The motion and its forces are only those within the cell. By the forces that set off that motion, the phonons' mean energy is 48 meV, and so the Huang–Rhys factor is 24. That makes the band 0.56 eV wide at half its height in the cold, and 0.65 eV at 300 K. The two states' parabolas cross 2.4 eV up, which is the classical barrier to capture without light. Any error in HSE06's gap passes into these energies. Stiff modes rule the phonons' mean energy, so the Huang–Rhys factor is a lower bound. In our tests in GaN, this method's emission peaks were 0.15 to 0.9 eV too low.", "Much of the conduction-band bottom lies on La, whose 4f levels r²SCAN misplaces, so the defect's levels are less sure than usual.", "By this method a hole also traps itself in the perfect crystal, by 0.56 eV, so no more than the rest of its depth binds it to the defect.", "These numbers aren't settled, and are only for information. Counted from the valence-band top, the runs put the level (+1/0) at 0.50 eV.", "O₂ is taken as no richer than at 1000 K and 1 bar, and all else is at 0 K. With the Fermi level less than 2.24 eV below the conduction-band bottom its energy is below zero, so it would form until it had pushed the Fermi level back.", "The charge 0 is stable by only 0.30 eV, which is within this method's error, so it may not be stable at all. Places off the site weren't searched at a charge of −1, and so small an ion may lie lower at one. This Mg has no valence electron left to give once the defect's charge is −1, so at +1 the further holes are on the host's atoms, some of which may have formed a new bond. Only the nearest neighbours are listed, so longer bonds may be left out. HSE06 often makes so wide a gap too narrow, by a few tenths of an eV or, in the widest, by over 2 eV, so levels may lie further from one edge or both than is given, and one just inside the true gap may be missed. The edges' error also passes into the formation energies of charged states, and of those with a shallow or localised carrier."]}, "run_times": {"this_property": ["Our DFT code, r²SCAN single point (40 atoms, 24 k-points): 9 s on 16 vCPUs (AMD EPYC).", "Our DFT code, HSE06 single point with band energies (40 atoms, 2×2×2 k-mesh, bands at 3 k-points): 4.6 min on 16 vCPUs (AMD EPYC).", "Our DFT code, r²SCAN single point with band energies (40 atoms, 32 k-points, bands at 4 k-points): 17 s on 16 vCPUs (AMD EPYC).", "Our DFT code, r²SCAN DFPT Γ-point phonons, permittivity and Born charges with their ground state (40 atoms, 24 k-points, further k-points of its own for the field's response): 3.0 min on 16 vCPUs (AMD EPYC).", "pydefect, finite-size charge corrections, 13 runs: 2 to 4 s each on 4 vCPUs (AMD EPYC), summing to 41 s.", "Its runs, timed or not, include those on the perfect crystal, and any on an element, but not those behind its hull of competing phases."]}}